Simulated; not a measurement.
{"material": "amorphous SiO₂/largely crystalline HfO₂ with an oxide layer of 50% Dy and 50% Gd, at 3.6×10¹⁴ cations/cm²", "family": "thinner and thicker dipole layers between amorphous silica and largely crystalline hafnia", "design": {"dopant": "Dy", "codopant": "Gd", "share": 50, "cations": 4}, "added_cations_1e14_per_cm2": {"Dy": 1.81, "Gd": 1.81}, "method": "Learned potentials made this structure. NEP89 quenched the two films, and PET-MAD relaxed them, and then, with every mass set to 25 u, melted the middle of the stack at 5000 K, held it at 3200 K for 4.5 ps, cooled it to 1400 K in 9 ps and then to 100 K, and relaxed it. r²SCAN in VASP at 420 eV (PAW, Γ point, dipole correction) then relaxed it for up to 12 steps, towards 0.12 eV/Å. Atoms tagged 0 stayed where the potentials put them, and those tagged 2 moved as one body. A threshold shift is the vacuum step of a blank, which is the same stack with a layer of HfO₂, less this stack's. The learned potential is poor for open 4f shells, so it melted Y in place of Dy, and only the DFT relaxation tells the two apart. There Dy is trivalent, with its 4f electrons held in the core, so their levels are left out of the gap. The learned potential is poor for open 4f shells, so it melted Y in place of Gd, and only the DFT relaxation tells the two apart. There Gd is trivalent, with its 4f electrons held in the core, so their levels are left out of the gap. Our DFT code has no PAW file of Eu, Gd or Yb with 4f in the core, so VASP calculated these cells. The undoped ones are our DFT code's. The blank's layer has as many cations as this one. What HSE06 adds to the blank is taken from a blank with eight. No cell was tested for whether bonds still join the silica to the hafnia.", "check_against_measurements": "At this dose the method failed its check. With La, Al and Y, mean shifts from the blank were 0.165 V off, where predicting no shift gives 0.166, though the three came out in the measured order. From the stack with no layer, which wasn't the check's zero, they were 0.05 V off. The measured values were interpolated or scaled from other doses, and the other elements and quantities are unchecked at this one. Measured with Dy alone, in other stacks: about −0.25 V from a 1 nm cap, of which an unknown share reached the interface (Van Elshocht et al., Journal of Vacuum Science and Technology B 27, 209, 2009). Measured with Gd alone, in other stacks: about −0.35 V from a cap of unknown dose, though +0.11 V without the gate's silicon overlayer (Caraveo-Frescas et al., Applied Physics Letters, 2012).", "limits": "There is no silicon channel, gate metal or fixed charge, and the layer was put at the interface by hand. The potentials have no explicit long-range electrostatics. PET-MAD's energies favour large dipoles more than r²SCAN's do, so it probably exaggerates differences between layers. The slab's free faces can set its gap. The melt's height is fixed by an assumed volume for each oxide, which the added thickness mostly repeats.", "note": "This is one small glass. Its step scatters from glass to glass by 0.6 to 1.2 V, depending on the layer, so only the mean of many is a prediction. A state's shares are of its weight inside VASP's PAW spheres, and another division would give other shares.", "caution": "Some of these results are doubtful; see the notes after them.", "zero_of_the_shifts": "The blank only adds HfO₂ to HfO₂, which should shift nothing, yet its vacuum step lies 0.21 ± 0.05 V from that of the stack with no layer, for an unknown cause. So the zero of these shifts is unsure by about that much, and those from the blank were mostly more negative than the measured ones.", "threshold_shift_of_all_cells_V": {"mean": -0.305, "standard_error": 0.072, "cells": 127, "mean_from_the_stack_with_no_layer": -0.09}, "r2SCAN": {"vacuum_step_hafnia_less_silica_eV": -0.853, "slab_gap_eV": 3.911, "highest_filled_state_shares": {"O": 0.9, "Si": 0.0, "Hf": 0.09, "Dy": 0.0, "Gd": 0.01}, "lowest_empty_state_shares": {"O": 0.18, "Si": 0.0, "Hf": 0.8, "Dy": 0.0, "Gd": 0.02}, "threshold_shift_V": -0.398, "largest_force_left_eV_per_angstrom": 0.149, "dopants": {"Dy": {"effective_coordination_number": 4.99, "oxygen_bond_angstrom": 2.227, "share_of_its_oxygens_on_Si": 0.22, "share_of_its_oxygens_on_Hf": 0.89}, "Gd": {"effective_coordination_number": 5.17, "oxygen_bond_angstrom": 2.25, "share_of_its_oxygens_on_Si": 0.0, "share_of_its_oxygens_on_Hf": 1.0}}, "Si_O_Si_bridges": 44, "oxygens_on_one_Si": 8, "O_O_bonds": 0}, "structure_from_the_learned_potentials": {"cell_angstrom": [10.5, 10.5, 28.0], "elements": "O O Si O O O O O O Si Si Si Si O O Si O Si O O O Si Si O O Si O O Si O O O O Si O Si Si O O Si O O O O O O O O Si O O O Si O O O O Si Si Si Si O Si Si O O O O O Si O O Hf O O Hf O Hf Hf O O O Hf Hf O O Hf O Hf O Hf O O O Hf O Hf O O O O O Hf O O O O O O O O O O O O O O O O Hf O O Hf Hf O O O Hf O O Hf Hf O O O Hf O O Hf Hf O Hf Hf Hf O Dy O O Dy O O Gd Gd O", "tags": "1100100101001000111011101110101010011110011010010110010101100001001110102121212121212111222222121111122122221112111121111112112222112222122121221111111111", "positions_angstrom": [[0.876, 3.008, 12.407], [4.844, 8.407, 10.059], [0.344, 5.976, 6.317], [9.718, 9.804, 5.505], [4.692, 8.861, 14.624], [4.152, 6.838, 8.004], [7.251, 0.693, 5.39], [8.979, 4.065, 11.975], [0.529, 8.757, 7.624], [6.276, 8.916, 10.721], [0.458, 9.596, 8.996], [3.5, 6.407, 6.577], [5.998, 9.341, 13.775], [6.832, 5.11, 6.867], [0.654, 3.058, 8.048], [5.507, 4.121, 6.735], [6.796, 10.234, 9.896], [9.136, 8.523, 11.128], [7.394, 5.272, 9.178], [6.113, 8.684, 8.009], [2.064, 2.353, 10.106], [5.955, 4.509, 9.638], [7.41, 4.238, 12.45], [4.323, 5.068, 6.12], [0.012, 7.671, 11.544], [1.645, 7.984, 11.221], [7.015, 8.239, 14.466], [5.189, 3.599, 8.243], [0.7, 2.087, 9.308], [5.562, 2.706, 5.863], [8.152, 3.654, 18.244], [8.28, 10.356, 7.593], [8.804, 9.492, 12.387], [6.818, 10.139, 8.276], [4.544, 0.043, 5.473], [2.321, 2.662, 11.681], [2.203, 10.429, 12.932], [4.343, 6.14, 12.774], [9.584, 9.343, 9.812], [5.759, 1.071, 6.027], [3.595, 9.379, 7.624], [3.18, 4.011, 11.797], [7.484, 5.734, 13.092], [9.48, 6.137, 7.246], [2.92, 1.26, 12.274], [8.721, 3.647, 7.597], [3.735, 7.748, 5.615], [1.648, 8.927, 9.893], [0.486, 8.895, 5.99], [9.954, 2.254, 10.328], [4.703, 5.411, 10.175], [1.92, 6.02, 6.794], [4.563, 8.34, 8.428], [9.074, 1.631, 12.767], [1.916, 9.595, 5.545], [6.484, 3.892, 11.108], [0.292, 7.362, 5.42], [3.689, 5.549, 11.453], [9.632, 0.143, 13.142], [8.717, 0.44, 6.121], [3.476, 9.358, 5.995], [0.119, 4.393, 5.838], [10.071, 3.192, 6.832], [9.86, 2.75, 11.862], [9.642, 1.796, 6.12], [0.574, 0.648, 8.62], [2.454, 7.593, 15.358], [0.625, 0.124, 12.589], [5.841, 9.371, 12.204], [8.234, 5.179, 7.734], [7.621, 7.937, 10.815], [5.866, 0.78, 7.623], [6.462, 5.776, 21.084], [9.081, 2.316, 16.331], [4.713, 6.889, 20.793], [8.021, 6.456, 14.879], [6.461, 4.403, 22.556], [4.664, 1.58, 17.9], [1.215, 3.112, 22.184], [6.492, 6.253, 18.959], [2.964, 4.403, 22.555], [2.94, 8.647, 18.106], [8.214, 8.362, 22.18], [3.043, 9.35, 16.015], [1.216, 9.618, 20.597], [6.496, 0.192, 14.509], [8.162, 1.608, 18.093], [9.939, 0.944, 18.843], [2.962, 5.776, 21.081], [2.963, 9.653, 22.556], [9.963, 0.529, 21.08], [9.963, 4.406, 22.557], [2.963, 1.962, 22.61], [6.463, 7.212, 22.609], [9.686, 9.267, 16.28], [1.215, 4.367, 20.6], [9.822, 4.46, 17.481], [0.856, 3.25, 17.903], [7.976, 10.344, 16.874], [2.43, 8.906, 12.33], [1.064, 10.112, 16.731], [8.211, 4.367, 20.601], [8.214, 3.112, 22.183], [9.669, 6.006, 18.884], [9.963, 1.964, 22.608], [2.962, 7.212, 22.606], [4.713, 1.641, 20.793], [9.963, 7.215, 22.608], [6.382, 1.092, 18.947], [9.423, 5.126, 15.611], [6.386, 8.809, 18.54], [8.212, 9.617, 20.596], [2.497, 10.466, 14.485], [1.067, 5.69, 17.096], [9.938, 7.713, 15.036], [9.869, 8.575, 18.218], [8.213, 6.892, 20.792], [4.48, 3.635, 18.0], [7.94, 7.662, 16.759], [6.331, 9.112, 16.464], [3.147, 6.059, 18.872], [6.412, 2.252, 16.588], [1.332, 1.226, 17.999], [6.463, 0.526, 21.083], [4.72, 10.37, 16.805], [3.018, 0.819, 18.974], [9.962, 9.655, 22.549], [1.214, 8.362, 22.18], [4.713, 9.614, 20.599], [1.215, 1.644, 20.793], [8.106, 7.739, 18.797], [2.667, 4.21, 17.318], [4.714, 4.365, 20.598], [6.464, 1.962, 22.609], [6.464, 9.653, 22.555], [4.714, 8.36, 22.182], [2.808, 2.145, 16.848], [8.213, 1.643, 20.792], [2.963, 0.527, 21.084], [7.634, 1.827, 15.016], [1.213, 6.892, 20.791], [4.583, 7.725, 18.754], [9.962, 5.778, 21.084], [4.714, 3.111, 22.182], [2.987, 4.884, 15.507], [4.472, 6.456, 14.842], [4.974, 7.543, 16.814], [7.111, 3.2, 13.684], [0.997, 6.098, 14.988], [6.425, 5.541, 15.642], [2.387, 6.54, 11.08], [6.334, 4.558, 17.539], [1.217, 7.368, 18.548], [9.344, 0.1, 14.712]]}, "structure_after_r2SCAN": {"cell_angstrom": [10.5, 10.5, 28.0], "elements": "O O Si O O O O O O Si Si Si Si O O Si O Si O O O Si Si O O Si O O Si O O O O Si O Si Si O O Si O O O O O O O O Si O O O Si O O O O Si Si Si Si O Si Si O O O O O Si O O Hf O O Hf O Hf Hf O O O Hf Hf O O Hf O Hf O Hf O O O Hf O Hf O O O O O Hf O O O O O O O O O O O O O O O O Hf O O Hf Hf O O O Hf O O Hf Hf O O O Hf O O Hf Hf O Hf Hf Hf O Dy O O Dy O O Gd Gd O", "tags": "1100100101001000111011101110101010011110011010010110010101100001001110102121212121212111222222121111122122221112111121111112112222112222122121221111111111", "positions_angstrom": [[0.773, 3.027, 12.381], [4.812, 8.407, 10.045], [0.344, 5.976, 6.317], [9.718, 9.804, 5.505], [4.423, 8.841, 14.572], [4.152, 6.838, 8.004], [7.251, 0.693, 5.39], [8.88, 4.074, 11.981], [0.529, 8.757, 7.624], [6.239, 8.913, 10.717], [0.458, 9.596, 8.996], [3.5, 6.407, 6.577], [5.739, 9.35, 13.749], [6.832, 5.11, 6.867], [0.654, 3.058, 8.048], [5.507, 4.121, 6.735], [6.778, 10.232, 9.896], [9.09, 8.518, 11.106], [7.371, 5.262, 9.173], [6.113, 8.684, 8.009], [2.027, 2.295, 10.143], [5.923, 4.496, 9.62], [7.299, 4.215, 12.432], [4.323, 5.068, 6.12], [-0.03, 7.679, 11.543], [1.601, 8.0, 11.229], [6.783, 8.294, 14.461], [5.189, 3.599, 8.243], [0.677, 2.088, 9.309], [5.562, 2.706, 5.863], [7.765, 3.576, 18.184], [8.28, 10.356, 7.593], [8.716, 9.485, 12.351], [6.818, 10.139, 8.276], [4.544, 0.043, 5.473], [2.241, 2.666, 11.713], [2.065, 10.445, 12.992], [4.279, 6.149, 12.725], [9.571, 9.332, 9.795], [5.759, 1.071, 6.027], [3.595, 9.379, 7.624], [3.091, 4.028, 11.774], [7.324, 5.727, 13.031], [9.48, 6.137, 7.246], [2.814, 1.286, 12.385], [8.721, 3.647, 7.597], [3.735, 7.748, 5.615], [1.637, 8.939, 9.899], [0.486, 8.895, 5.99], [9.9, 2.296, 10.282], [4.658, 5.39, 10.148], [1.92, 6.02, 6.794], [4.563, 8.34, 8.428], [8.954, 1.629, 12.679], [1.916, 9.595, 5.545], [6.417, 3.84, 11.072], [0.292, 7.362, 5.42], [3.63, 5.553, 11.41], [9.481, 0.16, 13.126], [8.717, 0.44, 6.121], [3.476, 9.358, 5.995], [0.119, 4.393, 5.838], [10.071, 3.192, 6.832], [9.763, 2.762, 11.823], [9.642, 1.796, 6.12], [0.574, 0.648, 8.62], [2.095, 7.549, 15.264], [0.496, 0.141, 12.625], [5.734, 9.361, 12.173], [8.234, 5.179, 7.734], [7.577, 7.924, 10.791], [5.866, 0.78, 7.623], [6.015, 5.602, 20.993], [8.823, 2.3, 16.34], [4.266, 6.715, 20.702], [7.681, 6.465, 14.834], [6.014, 4.229, 22.465], [4.216, 1.498, 17.893], [0.768, 2.938, 22.093], [6.022, 6.15, 18.874], [2.517, 4.229, 22.464], [2.6, 8.527, 18.09], [7.766, 8.188, 22.089], [2.742, 9.241, 16.034], [0.769, 9.443, 20.506], [6.181, 0.229, 14.456], [7.737, 1.55, 18.079], [9.522, 0.853, 18.778], [2.515, 5.602, 20.99], [2.515, 9.479, 22.465], [9.516, 0.355, 20.989], [9.516, 4.231, 22.466], [2.516, 1.788, 22.52], [6.016, 7.038, 22.518], [9.323, 9.252, 16.267], [0.767, 4.193, 20.509], [9.431, 4.32, 17.381], [0.495, 3.201, 17.892], [7.612, 10.336, 16.798], [2.338, 8.946, 12.347], [0.711, 9.998, 16.735], [7.764, 4.193, 20.51], [7.766, 2.938, 22.093], [9.223, 5.899, 18.799], [9.516, 1.79, 22.517], [2.515, 7.038, 22.516], [4.266, 1.466, 20.702], [9.516, 7.041, 22.517], [5.958, 0.996, 18.886], [9.012, 5.1, 15.568], [5.998, 8.708, 18.493], [7.764, 9.443, 20.505], [2.254, 10.443, 14.563], [0.65, 5.598, 17.029], [9.607, 7.687, 15.07], [9.424, 8.513, 18.181], [7.765, 6.717, 20.701], [4.109, 3.537, 17.904], [7.535, 7.604, 16.723], [5.975, 9.073, 16.432], [2.716, 5.881, 18.782], [6.139, 2.196, 16.537], [0.917, 1.176, 17.948], [6.016, 0.352, 20.992], [4.375, 10.331, 16.775], [2.588, 0.695, 18.906], [9.515, 9.481, 22.459], [0.767, 8.188, 22.089], [4.266, 9.44, 20.508], [0.767, 1.47, 20.702], [7.715, 7.604, 18.739], [2.277, 4.177, 17.313], [4.267, 4.191, 20.507], [6.017, 1.788, 22.518], [6.016, 9.479, 22.464], [4.266, 8.186, 22.091], [2.404, 2.073, 16.843], [7.766, 1.469, 20.701], [2.516, 0.352, 20.993], [7.391, 1.775, 15.004], [0.766, 6.718, 20.7], [4.251, 7.604, 18.705], [9.515, 5.603, 20.993], [4.267, 2.937, 22.091], [2.64, 4.865, 15.512], [4.095, 6.413, 14.789], [4.544, 7.565, 16.725], [6.988, 3.175, 13.664], [0.623, 6.053, 14.96], [6.044, 5.579, 15.513], [2.341, 6.561, 11.042], [5.955, 4.461, 17.364], [0.8, 7.322, 18.49], [9.078, 0.113, 14.681]]}, "notes_on_the_results": {"known_limit": "Where our DFT code holds a lanthanide's 4f shell in the core, it uses pslibrary's PAW files with an added f projector. That projector was set by agreement with VASP, so a repeat in VASP isn't wholly independent. "}, "run_times": ["melt and quench of 2 cells with the learned potential PET-MAD, 64 runs (154 atoms): 1,922 to 4,210 s each on 4 vCPUs (AMD EPYC, Intel Xeon).", "r²SCAN relaxation in VASP, 128 runs (154 atoms): 624 to 10,352 s each on 16 vCPUs (AMD EPYC, Intel Xeon).", "HSE06 single point in VASP, 4 runs (154 atoms): 999 to 1,909 s each on 16 vCPUs (AMD EPYC, Intel Xeon)."]}